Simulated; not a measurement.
{"material": "R-3c Al₂O₃(01-12) on Fm-3m NbN(100)", "what": "A dielectric film's permittivity, and the inverse capacitance of its ideal interface, calculated in r²SCAN+rVV10", "check_against_measurements": "The interface capacitance from this method failed its check against measurements, so it is only an ideal, abrupt interface's and shouldn't be taken for a real device's. On six measured capacitors it did worse than guessing, being about 60 m²/F too low for two of amorphous Al₂O₃, for which sapphire stood in, and from 7 too low to 9 too high for the others. The permittivities were far better than guessing, but also missed the bars that were set beforehand: the static one through a few crystals with soft modes, and the electronic one narrowly.", "cell": {"method": "Both lattices are from r²SCAN+rVV10 in VASP, and the electrode is strained to fit the film. This is the pair's smallest fit, whose faces needn't be those that would grow. The learned potential PET-MAD, with D3's dispersion, relaxed 32 placings and chose the endings and how the two lie. r²SCAN+rVV10 in our DFT code then relaxed the stack to 0.01 eV/Å, within any symmetry that it nearly had, and with the electrode's last 3 Å held where that potential left it. The DFT runs have no spin. It wasn't searched for unstable modes, and nothing tests whether the two would react.", "film": {"bulk_lattice_lengths_A": [4.749, 4.749, 12.952], "atoms": 140, "thickness_between_outer_atoms_A": 23.0, "plane_at_the_interface_before_relaxing": "4 Al and 4 O"}, "electrode": {"bulk_lattice_lengths_A": [4.404, 4.404, 4.404], "atoms": 50, "thickness_between_outer_atoms_A": 9.5, "plane_at_the_interface_before_relaxing": "5 Nb and 5 N", "strain_in_the_plane": "+3.9% and −3.6%"}, "shortest_distance_across": "2.09 Å, from the electrode's N to the film's Al"}, "definitions": "The permittivity is along the film's normal. For a film of thickness t, 1/C per area is t/(ε ε₀) plus this one interface's inverse capacitance, and a capacitor's other interface adds its own. t counts from where the film would begin if all its atoms had the density of its middle, and each Å by which that plane is moved into the film adds 11.29/ε m²/F. A negative value only means that the film acts thinner than t. The added oxide thickness is the same quantity in Å of SiO₂. The electrode's imperfect screening is included. A small part of that, the Fermi level's rise within its bands, was worked out from its levels outside the program. Here t counts from 1.01 Å above the electrode's highest atom. Our DFT code's own output counts t from the input's dielectric_boundary, midway between the two sides, and lacks that small part, so it prints another value.", "with_relaxed_ions": {"method": "r²SCAN+rVV10, on 4×4 k-points with 0.15 eV of Gaussian smearing. A charged sheet over the film draws in 3×10¹² electrons per cm², and the values come from a straight line through the potential's change in the film. The ions relax in its field, at 0 K, with the film free along its normal and in shear but clamped in its plane. Constant forces cancel those that the first relaxation left.", "program": "Our DFT code (PAW, 500 eV)", "known_error": "The permittivity was a median of 4% from measurements at room temperature, on 39 crystals, but four of the five measured above 30 came out 18 to 110% too high. The inverse capacitance failed its check, and in trials on about 40 stacks a thicker film, a tighter relaxation or an electrode's finer k-mesh moved it by up to 0.8 m²/F, but for one that then fell into another structure.", "errors_from_the_lines_bend_and_any_leak_alone": {"permittivity": 0.03, "inverse_capacitance_m2_per_F": 0.05}, "static_permittivity": 9.9, "inverse_interface_capacitance_m2_per_F": -1.1, "added_oxide_thickness_A": -0.4}, "with_frozen_ions": {"method": "r²SCAN+rVV10, on 4×4 k-points with 0.15 eV of Gaussian smearing. A charged sheet over the film draws in 3×10¹² electrons per cm², and the values come from a straight line through the potential's change in the film. The ions are frozen.", "program": "Our DFT code (PAW, 500 eV)", "known_error": "The permittivity was 5% too high on average, against 36 measured crystals. This inverse capacitance wasn't compared with measurements. A k-mesh twice as fine moved it by up to 0.3 m²/F on ten electrodes. VASP repeated it within 0.5 on five of the six stacks that had a value in both codes.", "errors_from_the_lines_bend_and_any_leak_alone": {"permittivity": 0.0008, "inverse_capacitance_m2_per_F": 0.01}, "electronic_permittivity": 3.11, "inverse_interface_capacitance_m2_per_F": -0.1, "added_oxide_thickness_A": 0.0}, "bulk_crystal": {"method": "The dielectric response of the film's bulk crystal in r²SCAN+rVV10, along the film's normal, at 0 K and in a fixed cell", "program": "our DFT code", "known_error": "Against measurements, the electronic value was 5% too high on average (41 crystals). The static one was a median of 5% off (43), but up to 60% too high where a mode is soft, and over three times too high in rutile.", "pressure_at_this_lattice_GPa": 0.8, "static_permittivity": 9.78, "electronic_permittivity": 3.11}, "structure": {"about": "As relaxed above. The first 140 atoms are the film's.", "cell_in_the_plane_A": [[4.749, 5.115], [-4.749, 5.115]], "symbols": "O O Al Al O O Al Al O O O O Al Al O O Al Al O O O O Al Al O O Al Al O O O O Al Al O O Al Al O O O O Al Al O O Al Al O O O O Al Al O O Al Al O O O O Al Al O O Al Al O O O O Al Al O O Al Al O O O O Al Al O O Al Al O O O O Al Al O O Al Al O O O O Al Al O O Al Al O O O O Al Al O O Al Al O O O O Al Al O O Al Al O O O O Al Al O O Al Al O O Nb N Nb N Nb N Nb N Nb N Nb N Nb N Nb N Nb N Nb N Nb N Nb N Nb N Nb N Nb N Nb N Nb N Nb N Nb N Nb N Nb N Nb N Nb N Nb N Nb N", "positions_A": "-1.69 6.65 40.11; -0.84 9.21 40.11; -0.21 5.76 39.71; 2.43 3.21 39.71; 1.37 4.68 39.19; 0.85 2.12 39.19; -2.47 6.12 38.42; -0.06 8.68 38.42; -0.81 5.38 37.97; -1.72 7.94 37.97; 0.66 3.65 36.70; -3.18 6.20 36.70; 2.29 2.88 36.31; -0.07 5.43 36.31; -1.00 6.87 35.60; 3.22 4.32 35.60; -0.08 8.32 34.90; -2.45 5.76 34.90; 1.56 2.43 34.55; -4.09 4.99 34.55; -1.72 5.85 33.20; -0.80 8.40 33.20; -0.08 5.08 32.84; 2.30 2.52 32.84; 1.38 3.96 32.14; 0.84 1.41 32.14; -2.45 5.41 31.42; -0.08 2.85 31.42; 3.94 4.64 31.07; -1.73 7.20 31.07; 0.65 2.94 29.72; -3.18 5.49 29.72; -2.45 7.28 29.37; -0.08 9.84 29.37; -1.00 6.17 28.66; 3.22 3.61 28.66; -0.08 2.50 27.95; -2.45 5.05 27.95; 1.57 1.73 27.59; 0.65 4.29 27.59; -1.73 5.14 26.24; -0.81 7.69 26.24; -0.08 9.48 25.89; -2.45 6.93 25.89; 1.38 3.26 25.18; -3.91 5.81 25.18; 2.30 4.70 24.47; -0.08 2.14 24.47; -0.81 9.04 24.11; -1.73 6.49 24.11; 0.66 2.23 22.77; 1.57 4.79 22.76; -2.45 6.57 22.41; -0.08 9.12 22.41; -1.00 5.47 21.71; -1.53 8.01 21.69; -0.07 1.79 21.03; 2.30 4.34 20.98; -3.19 6.14 20.62; 0.65 3.59 20.63; 3.05 4.39 19.28; -0.79 6.96 19.26; -0.06 8.74 18.88; -2.43 6.19 18.90; 1.39 2.50 18.17; -3.91 5.10 18.09; 2.37 4.01 17.53; -0.17 1.52 17.69; -0.80 8.24 17.09; -1.63 5.63 17.08; 3.06 6.65 40.11; -0.84 4.10 40.11; -0.21 0.65 39.71; -2.32 3.21 39.71; -3.38 4.68 39.19; 0.85 7.24 39.19; 2.28 6.12 38.42; -0.06 3.56 38.42; 3.94 5.38 37.97; -1.72 2.82 37.97; 0.66 8.76 36.70; 1.56 6.20 36.70; -2.45 2.88 36.31; -0.07 0.32 36.31; -1.00 1.76 35.60; -1.53 4.32 35.60; -0.08 3.20 34.90; 2.30 5.76 34.90; 1.56 7.55 34.55; 0.66 4.99 34.55; 3.02 5.85 33.20; -0.80 3.29 33.20; -0.08 -0.04 32.84; -2.45 2.52 32.84; -3.37 3.96 32.14; 0.84 6.52 32.14; 2.30 5.41 31.42; -0.08 7.96 31.42; -0.80 4.64 31.07; -1.73 2.08 31.07; 0.65 8.05 29.72; 1.57 5.49 29.72; 2.30 7.28 29.37; -0.08 4.73 29.37; -1.00 1.05 28.66; -1.53 3.61 28.66; -0.08 7.61 27.95; 2.30 5.05 27.95; 1.57 6.84 27.59; -4.10 4.28 27.59; 3.02 5.14 26.24; -0.81 2.58 26.24; -0.08 4.37 25.89; 2.30 6.93 25.89; 1.38 8.37 25.18; 0.84 5.81 25.18; -2.45 4.70 24.47; -0.08 7.26 24.47; -0.81 3.93 24.12; 3.02 6.49 24.11; 0.65 7.34 22.76; -3.19 4.79 22.76; 2.29 6.57 22.41; -0.08 4.03 22.41; 3.75 5.45 21.71; -1.54 2.91 21.72; -0.08 6.90 20.97; -2.47 4.35 21.00; 1.57 6.13 20.62; 0.65 8.68 20.61; -1.77 4.45 19.32; -0.82 1.85 19.39; -0.12 3.71 18.94; 2.28 6.23 18.93; 1.36 7.65 18.15; 0.87 5.09 18.21; -2.45 3.98 17.42; -0.05 6.50 17.43; -0.85 3.17 17.32; 3.04 5.83 17.23; -0.28 8.10 6.27; 0.67 6.05 6.00; 0.67 6.06 8.19; -0.28 8.11 8.39; -0.37 8.08 10.63; 0.67 6.05 10.64; 0.68 6.07 13.08; -0.24 8.05 12.78; -0.34 8.19 14.95; 0.59 6.15 15.47; 2.57 7.07 6.27; 3.52 5.03 6.00; 3.52 5.04 8.19; 2.57 7.09 8.39; 2.61 7.16 10.66; 3.50 5.10 10.46; 3.54 4.97 12.71; 2.56 7.05 12.82; 2.61 6.82 14.97; 3.51 4.95 14.88; -1.23 5.03 6.27; -0.28 2.98 6.00; -0.28 2.99 8.19; -1.23 5.04 8.39; -1.21 4.88 10.65; -0.21 3.04 10.37; -0.39 3.13 12.60; -1.27 5.21 12.79; -1.29 5.10 14.97; -0.33 2.97 14.76; 1.62 4.01 6.27; -2.18 7.08 6.00; -2.18 7.09 8.19; 1.62 4.02 8.39; 1.77 3.87 10.60; -2.17 6.91 10.39; -2.23 7.25 12.58; 1.57 4.10 12.76; 1.39 4.11 14.87; -2.25 7.16 14.78; 0.67 0.94 6.27; -3.13 4.01 6.00; -3.13 4.02 8.19; 0.67 0.95 8.39; 0.58 1.06 10.61; -3.19 4.08 10.61; -3.12 4.04 12.96; 0.64 1.02 12.73; 0.79 0.78 14.78; -3.08 3.91 15.40"}, "run_times": ["structure search with the learned potential PET-MAD and D3 (190 atoms): 517 s on 16 vCPUs (Intel Xeon).", "r²SCAN+rVV10 relaxation of the stack in our DFT code (190 atoms): 797 s on 32 vCPUs (AMD EPYC).", "r²SCAN+rVV10 gating of the stack with frozen ions in our DFT code (190 atoms): 1,017 s on 16 vCPUs (AMD EPYC).", "r²SCAN+rVV10 gating of the stack with relaxed ions in our DFT code (190 atoms): 2,338 s on 32 vCPUs (AMD EPYC).", "r²SCAN+rVV10 dielectric response of the bulk crystal in our DFT code (10 atoms): 32 s on 16 vCPUs (AMD EPYC)."]}